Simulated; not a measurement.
{"formula": "RbLiPtCl6", "space_group": "P312", "property": "orbital make-up of the electronic states", "method": {"name": "r²SCAN+rVV10, with Löwdin's projections of the states", "program": "our DFT code", "known_error": "In our tests on 61 crystals, our DFT code and VASP agreed within 0.05 eV on a centre and 1 point on a share nine times in ten, but another choice of orbitals often changes a share by 10 to 60% of itself, and typically moves a centre by 0.1 eV, or by 0.3 for an early metal's d and 0.7 for a metal's p."}, "notes": ["Our DFT code projects the states on free atoms' orbitals, made orthogonal by Löwdin's method, and our own script averages over energy, so counts and shares are approximate.", "A shell's centre is the mean energy of the middle 80% of its filled states, over all its element's atoms, and its marks are the means around their 10% and 90% points. Its count includes its share of the bonds, so a formally empty shell has one too.", "Energies are from the valence-band top, and states are counted down to −12 eV, or −17 for Rb 4p and Cl 3p. A shell may have gaps between its marks, so its centre is a mean and needn't be a level. Weight in a distant band can pull a mark far out, and the centre too.", "The shares of the highest filled and the lowest empty state are means over any states that are degenerate with them. Those within 0.3 eV can differ, since a flatter band nearby can outweigh that state.", "The rest of the states lies in shells that aren't named, such as most elements' outer s, or in no orbital, as between the atoms. Most metals' empty p shells aren't projected on, so their neighbours' counts and shares take in part of that weight.", "These states are calculated without spin–orbit coupling, which would split Pt 5d and Rb 4p.", "The remaining notes are on the crystal's structure and ground state.", "In our tests on compounds of Rh, Ir, Pd, Pt or Au with oxygen or a halogen, the gap in r²SCAN+rVV10 was typically 30 to 50% narrower than HSE06's, which may itself be too wide.", "With spin–orbit coupling a gap in r²SCAN+rVV10 is usually too narrow, so it needn't be nearer the real one than the gap without."], "values": {"filled_shells": {"Rb 4p": {"electrons_per_atom": 6.0, "centre_eV": -8.87, "lower_mark_eV": -8.9, "upper_mark_eV": -8.8}, "Pt 5d": {"electrons_per_atom": 8.0, "centre_eV": -3.31, "lower_mark_eV": -4.9, "upper_mark_eV": -0.2}, "Cl 3p": {"electrons_per_atom": 5.4, "centre_eV": -1.7, "lower_mark_eV": -4.4, "upper_mark_eV": -0.3}}, "shares_within_0.3_eV_of_the_valence_band_top_percent": {"Cl 3p": 71, "Pt 5d": 28, "the rest": 1}, "shares_within_0.3_eV_of_the_conduction_band_bottom_percent": {"Cl 3p": 55, "Pt 5d": 39, "the rest": 6}, "shares_of_the_highest_filled_state_percent": {"Cl 3p": 71, "Pt 5d": 28, "the rest": 1}, "shares_of_the_lowest_empty_state_percent": {"Cl 3p": 54, "Pt 5d": 40, "the rest": 7}}, "structure": {"cell": {"a": 6.282, "c": 7.282}, "sites": [["Rb", "1a", 0, 0, 0], ["Li", "1d", "1/3", "2/3", 0.5], ["Pt", "1f", "2/3", "1/3", 0.5], ["Cl", "6l", 0.3725, 0.0227, 0.3151]], "relaxed_in": "r²SCAN+rVV10", "starting_structure": "a calculated one from the Alexandria database"}, "ground_state": {"method": "r²SCAN+rVV10", "program": "our DFT code", "energy_above_hull_meV_per_atom": 74, "magnetic_order": "none"}, "notes_on_the_results": {"notes": ["The highest energy at which Rb 4p holds most of the states is −8.81 eV, and the next band begins 3.85 eV above that."]}, "run_times": {"this_property": ["Our DFT code, r²SCAN+rVV10 single point with density of states (9 atoms, 100 k-points, 800-point k-mesh for the density of states): 10 s on 16 vCPUs (AMD EPYC)."]}}